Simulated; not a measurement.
{"formula": "ScHf2P", "space_group": "Cmcm", "property": "orbital make-up of the electronic states", "method": {"name": "r²SCAN, with Löwdin's projections of the states", "program": "our DFT code", "known_error": "In our tests on 61 crystals, our DFT code and VASP agreed within 0.05 eV on a centre and 1 point on a share nine times in ten, but another choice of orbitals often changes a share by 10 to 60% of itself, and typically moves a centre by 0.1 eV, or by 0.3 for an early metal's d and 0.7 for a metal's p."}, "notes": ["Our DFT code projects the states on free atoms' orbitals, made orthogonal by Löwdin's method, and our own script averages over energy, so counts and shares are approximate.", "A shell's centre is the mean energy of the middle 80% of its filled states, over all its element's atoms, and its marks are the means around their 10% and 90% points. Its count includes its share of the bonds, so a formally empty shell has one too.", "Energies are from the Fermi level, and states are counted down to −17 eV. A shell may have gaps between its marks, so its centre is a mean and needn't be a level. Weight in a distant band can pull a mark far out, and the centre too.", "Densities of states are of both spins, and are converged to about 5%, except beside narrow peaks and in dips. Those at the Fermi level are averaged over about 0.1 eV, so beside a steep edge they take in its tail.", "The rest of the states lies in shells that aren't named, such as most elements' outer s, or in no orbital, as between the atoms. Most metals' empty p shells aren't projected on, so their neighbours' counts and shares take in part of that weight.", "The d shell of Sc is wide enough to take in part of the neighbours' states, so its weight in the filled states and at the Fermi level can be too high.", "These states are calculated without spin–orbit coupling, which would split Hf 5d."], "caution": "The crystal's structure or ground state is in some doubt; see the notes after the results.", "structure": {"cell": {"a": 3.543, "b": 10.626, "c": 8.309}, "sites": [["Sc", "4c", 0, 0.066, 0.25], ["Hf", "8f", 0, 0.3605, 0.047], ["P", "4c", 0, 0.7649, 0.25]], "relaxed_in": "r²SCAN", "starting_structure": "a calculated one from the Alexandria database"}, "values": {"filled_shells": {"Sc 3d": {"electrons_per_atom": 1.8, "centre_eV": -1.48, "lower_mark_eV": -4.7, "upper_mark_eV": -0.3}, "Hf 5d": {"electrons_per_atom": 3.2, "centre_eV": -1.91, "lower_mark_eV": -5.9, "upper_mark_eV": -0.4}, "P 3p": {"electrons_per_atom": 3.8, "centre_eV": -4.22, "lower_mark_eV": -5.7, "upper_mark_eV": -1.9}}, "states_at_the_fermi_level_per_eV_per_atom": 0.5, "mean_states_per_eV_per_atom_in_ranges_from_the_fermi_level": {"−1.5 to 0 eV": 0.88, "−0.3 to 0 eV": 0.57, "0 to 0.3 eV": 0.59, "0 to 1.5 eV": 0.72}, "shares_at_the_fermi_level_percent": {"Hf 5d": 61, "Sc 3d": 27, "P 3p": 3, "the rest": 9}, "states_at_the_fermi_level_per_eV_per_atom_of_its_element": {"Sc 3d": 0.55, "Hf 5d": 0.61, "P 3p": 0.052}}, "ground_state": {"method": "r²SCAN", "program": "our DFT code", "energy_above_hull_meV_per_atom": 51, "magnetic_order": "ferromagnetic", "kind_of_order_is_decided_in_this_method": false}, "notes_on_the_results": {"notes": ["Within 1.5 eV of the Fermi level the density of states, per eV and atom and averaged over about 0.1 eV, is highest (1.21) at −0.90 eV. It stays above half of that from −2.18 to −0.18 eV, which reaches beyond those 1.5 eV. Within 1.5 eV of the Fermi level it is lowest (0.48) at −0.05 eV.", "The remaining notes are on the crystal's structure and ground state.", "The magnetic order is undecided, since the lowest states are too close to rank with confidence. DFT often gives a metal weak moments that the real one lacks, so this one's may not be real."]}, "run_times": {"this_property": ["Our DFT code, r²SCAN single point with density of states (8 atoms, 605 k-points, 3,200-point k-mesh for the density of states, spin-polarised): 87 s on 16 vCPUs (AMD EPYC)."]}}